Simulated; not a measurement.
{"formula": "Na2AgSbCl6", "space_group": "R3", "property": "Bader charges", "method": {"name": "r²SCAN+rVV10, with Bader's analysis of the density", "program": "our DFT code", "known_error": "In our tests on over 100 crystals, our DFT code's and VASP's mean charges of an element differed by 0.01 e in the median, and by about 0.3 e at most, in perchlorates, where our DFT code's match a calculation with all the electrons."}, "notes": ["A Bader charge is not an oxidation state: in a salt it's usually smaller, and in an alloy it also counts how the atoms share the space.", "Our own script averages the atoms' charges, and gives any maximum of the density on a bond between two like atoms of a non-metal or metalloid to those atoms.", "The values leave out spin–orbit coupling.", "The remaining notes are on the crystal's structure and ground state.", "r²SCAN+rVV10 puts Cu's and Ag's filled d levels too high, so such a compound's gap is typically 1 to 2 eV too narrow, and can close."], "values": {"mean_charges_e": {"Na": 0.88, "Ag": 0.65, "Sb": 1.68, "Cl": -0.68}, "mean_basin_volumes_Å3": {"Na": 9.2, "Ag": 19.7, "Sb": 18.8, "Cl": 32.0}}, "structure": {"cell": {"a": 6.873, "c": 18.449}, "sites": [["Na", "3a", 0, 0, 0], ["Na", "3a", 0, 0, 0.4921], ["Ag", "3a", 0, 0, 0.1974], ["Sb", "3a", 0, 0, 0.6895], ["Cl", "9b", 0.0351, 0.3463, 0.7656], ["Cl", "9b", 0.0346, 0.6746, 0.2658]], "relaxed_in": "r²SCAN+rVV10", "starting_structure": "a calculated one from the Alexandria database"}, "ground_state": {"method": "r²SCAN+rVV10", "program": "our DFT code", "energy_above_hull_meV_per_atom": 30, "magnetic_order": "none"}, "run_times": {"this_property": ["Our DFT code, r²SCAN+rVV10 single point with Bader charges (10 atoms, 196 k-points): 34 s on 4 vCPUs (Intel Xeon)."]}}